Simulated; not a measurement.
{"formula": "TiTaNb2", "space_group": "P4/mmm", "property": "plasma frequency and Fermi velocity", "method": {"name": "r²SCAN", "program": "The DFT code and BoltzTraP2 26.3.1", "known_error": "In our tests on 28 metals, its plasma frequencies missed the measured ones by 13% in the median and were mostly too high, most of all in the magnets Fe and FeSn, at 1.7 and 2.6 times the measured."}, "notes": ["BoltzTraP2 interpolated the bands from 904 irreducible k-points. The sums over the Fermi surface are at 300 K, without spin–orbit coupling. The plasma frequency is Drude's, unscreened. All electrons are taken to have one mean free path λ, which isn't calculated. Correlations that make electrons heavier are left out.", "These are the figures of the magnetic order that is given, and can change much with that order.", "The remaining notes are on the crystal's structure and ground state.", "r²SCAN can give a metal moments that are too large, or that the real one lacks, and can choose the wrong order."], "structure": {"cell": {"a": 3.314, "c": 6.534}, "sites": [["Ti", "1a", 0, 0, 0], ["Ta", "1b", 0, 0, 0.5], ["Nb", "2h", 0.5, 0.5, 0.254]], "relaxed_in": "r²SCAN", "starting_structure": "a calculated one from the Alexandria database"}, "values": {"plasma_frequency_eV": 6.12, "rms_fermi_velocity_1e5_m_per_s": 4.26, "resistivity_times_mean_free_path_1e-16_ohm_m2": 6.05, "lowest_plasma_frequency_eV": 5.82, "highest_plasma_frequency_eV": 6.26, "resistivity_times_mean_free_path_along_best_axis_1e-16_ohm_m2": 5.76, "resistivity_times_mean_free_path_along_worst_axis_1e-16_ohm_m2": 6.72}, "ground_state": {"method": "r²SCAN", "program": "dft", "energy_above_hull_meV_per_atom": 55, "magnetic_order": "antiferromagnetic"}, "notes_on_the_results": {"notes": ["The plasma frequency is 6.26 eV in the ab plane and 5.82 along c, with a root mean square of 6.12. On their own k-mesh, these sums have 1.41 states per eV and atom at the Fermi level.", "The resistivity times λ is 5.76 × 10⁻¹⁶ Ω m² in the ab plane and 6.72 along c, with a harmonic mean of 6.05."]}, "run_times": {"this_property": ["r²SCAN single point with band energies, 8 runs (8 atoms, 1,372 k-points, spin-polarised): from 38 s (bands at 144 k-points) to 57 s (bands at 452 k-points) on 16 vCPUs (Intel Xeon), summing to 6.2 min.", "BoltzTraP2, band interpolation and Boltzmann transport, 4 runs (8 atoms, 20 bands): from 8 s (60 irreducible k-points) to 15 s (904 irreducible k-points) on 4 vCPUs (Intel Xeon), summing to 42 s.", "Together these used 1.7 vCPU-hours."]}}